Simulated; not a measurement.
{"formula": "Co4Nb2O9", "space_group": "P-3c1", "property": "lattice thermal conductivity", "of": {"temperature_K": 600}, "method": {"name": "the phonons' Boltzmann equation with three-phonon, four-phonon and isotope scattering but none by spins, and wave-like tunnelling between branches, on forces from r²SCAN+U", "program": "The DFT code, phono3py 4.13 and FourPhonon 1.3, with our own scripts for the force constants", "known_error": "In our test of r²SCAN near 300 K on 7 crystals with such strongly damped phonons, it was typically a factor of 1.4 from the measured value, and mostly too low. None of those was a metal or a magnet, or held hydrogen."}, "notes": ["The conductivity is a mean over directions, for the perfect lattice as it is at 0 K, whether or not that survives to this temperature.", "The force constants were fitted to the forces in 48 randomly displaced supercells, with Born charges found by perturbation theory with PBEsol+U, on the crystal as relaxed in that, with a U of 3.32 eV on Co.", "The forces are those of the antiferromagnetic state that was calculated, at 0 K. Heat that the spins carry is left out, and so is their scattering of phonons. That scattering would lower the lattice's part, above all where the spins are disordered. In our test at 300 K, MnF₂, MnO and MnTe, and NiO and Fe₂O₃ with a U, came out at 0.7 to 1.4 times their measured conductivities, but Cr₂O₃ at 3.4 times.", "The strongest bonds set the cubic forces' share, which says little of a loosely held atom.", "The carriers' medians are weighted by the heat that each mode carries, and that of the free path needn't be the product of the other two. These medians follow whichever modes still carry the heat, so more scattering can raise them.", "Branches are counted from the lowest at each wavevector.", "The phonons' mesh has 147 wavevectors, and a listed mode's share of the heat is that of all its equivalent wavevectors together. The modes nearest Γ also stand for the longer waves that the mesh misses, so their shares, and those of the lowest frequencies, depend on the mesh. The four-phonon rates are sampled at random, so the lifetime and share of a mode that is scattered mostly that way can be far off.", "Tunnelling between branches is in the conductivity, and is left out of the shares of the heat and of the medians.", "The grains' walls are taken to scatter every phonon. The values by axis within one grain have the bulk crystal's tunnelling.", "An element's sites are numbered in the order in which the structure lists them.", "The heat capacity and the diffusivity too are the vibrations' alone.", "Wavevectors q are in the reciprocal axes of the conventional cell.", "The remaining notes are on the crystal's structure and ground state.", "In our tests on oxides, the gap in r²SCAN with a U missed measured ones by 0.5 eV on average, and was about as often too wide as too narrow.", "r²SCAN+U can choose the wrong magnetic order, or give one to a crystal that really has none."], "caution": "Some of these results are doubtful; see the notes after them.", "values": {"conductivity_W_per_m_K": 2.6, "conductivity_by_axis_W_per_m_K": {"a": 2.6, "b": 2.6, "c": 2.5}, "isotopically_pure_conductivity_W_per_m_K": 2.6, "conductivity_in_100_nm_grains_W_per_m_K": 2.3, "conductivity_by_axis_within_one_100_nm_grain_W_per_m_K": {"a": 2.4, "b": 2.4, "c": 2.1}, "frequency_below_which_heat_is_carried_in_100_nm_grains_cm-1": {"50%": 72, "90%": 204}, "percent_of_heat_by_the_lowest_three_branches_in_100_nm_grains": 43, "lattice_thermal_diffusivity_mm2_per_s": 0.72, "isochoric_heat_capacity_MJ_per_m3_K": 3.54, "heat_carriers": {"median_free_path_nm": 14, "median_speed_km_per_s": 3.1, "median_lifetime_ps": 3.3, "percent_of_heat_capacity_that_carries_half_the_heat": 0.48}, "frequency_below_which_heat_is_carried_cm-1": {"50%": 69, "90%": 189}, "percent_of_heat_by_frequency_cm-1": {"0 to 50": 30, "50 to 100": 46, "100 to 150": 9, "150 to 200": 6, "200 to 250": 2, "250 to 300": 1, "300 to 350": 1, "over 350": 4}, "percent_of_heat_by_branch": {"1": 15, "2": 25, "3": 5, "4": 6, "5": 24, "6": 1, "7 to 90": 23}, "modes_that_carry_the_most_heat": [{"branch": 5, "at": "q = (1/7, 0, 0)", "equivalent_wavevectors": 6, "frequency_cm-1": 72, "speed_km_per_s": 6.5, "lifetime_ps": 3.5, "percent_of_heat": 9.2}, {"branch": 2, "at": "q = (1/7, 0, 0)", "equivalent_wavevectors": 6, "frequency_cm-1": 35, "speed_km_per_s": 3.3, "lifetime_ps": 11, "percent_of_heat": 7.7}, {"branch": 5, "at": "q = (0, 0, 1/3)", "equivalent_wavevectors": 2, "frequency_cm-1": 53, "speed_km_per_s": 6.5, "lifetime_ps": 9.6, "percent_of_heat": 6.7}, {"branch": 1, "at": "q = (0, 1/7, 1/3)", "equivalent_wavevectors": 6, "frequency_cm-1": 44, "speed_km_per_s": 3.3, "lifetime_ps": 8.9, "percent_of_heat": 4.9}, {"branch": 2, "at": "q = (0, 1/7, 1/3)", "equivalent_wavevectors": 6, "frequency_cm-1": 47, "speed_km_per_s": 3.2, "lifetime_ps": 9.0, "percent_of_heat": 4.5}, {"branch": 5, "at": "q = (1/7, 0, 1/3)", "equivalent_wavevectors": 6, "frequency_cm-1": 86, "speed_km_per_s": 6.0, "lifetime_ps": 2.5, "percent_of_heat": 4.5}, {"branch": 2, "at": "q = (1/7, 0, 1/3)", "equivalent_wavevectors": 6, "frequency_cm-1": 44, "speed_km_per_s": 3.4, "lifetime_ps": 7.4, "percent_of_heat": 4.3}, {"branch": 5, "at": "q = (0, 1/7, 1/3)", "equivalent_wavevectors": 6, "frequency_cm-1": 81, "speed_km_per_s": 5.7, "lifetime_ps": 1.9, "percent_of_heat": 3.1}], "heat_capacity_weighted_anharmonic_linewidth_percent_of_frequency": 7.5, "cubic_forces_at_classical_thermal_displacements_percent_of_harmonic": 24, "four_phonon_percent_of_heat_carrying_phonons_scattering": 15, "tunnelling_percent_of_conductivity": 35}, "structure": {"cell": {"a": 5.183, "c": 14.096}, "sites": [["Co", "4d", "1/3", "2/3", 0.0158], ["Co", "4d", "1/3", "2/3", 0.3056], ["Nb", "4c", 0, 0, 0.1415], ["O", "6f", 0.2874, 0, 0.25], ["O", "12g", 0.023, 0.3421, 0.9158]], "relaxed_in": "r²SCAN+U (U = 2.3 eV on Co)", "starting_structure": "a measured one from the Crystallography Open Database"}, "ground_state": {"method": "r²SCAN+U", "program": "dft", "energy_above_hull_meV_per_atom": 1, "magnetic_order": "antiferromagnetic"}, "notes_on_the_results": {"notes": ["The conductivity would be 12% higher without four-phonon scattering, and unchanged in the relaxation-time approximation.", "Our own correction for the longest sound waves, which phono3py's mesh samples poorly, gives 13% of the conductivity.", "Tunnelling isn't calculated again for the mean values without four-phonon scattering, with one isotope of each element and in grains, but is held at 0.91 W/(m K).", "By the fitted force constants, the lowest optical mode at Γ is 59 cm⁻¹, moving the atoms mostly perpendicular to c, with 40% of its kinetic energy on Nb, 39% on Co (38% on Co1) and 21% on O (21% on O2); and the lowest mode of the waves that double the cell, at A, is 32 cm⁻¹, moving the atoms mostly perpendicular to c, with 41% of its kinetic energy on Co (23% on Co1 and 18% on Co2), 34% on Nb and 25% on O (17% on O2). Under 40 cm⁻¹ the fit can be off by tens of cm⁻¹, and can hide a weak instability.", "At 600 K its phonons are strongly damped. Heat then also shifts their frequencies, which is left out, and can change the value by a third or more.", "A separate calculation of its harmonic spectrum, by frozen waves, found no imaginary mode at its own wavevectors."]}, "run_times": {"this_property": ["Drawing of randomly displaced supercells: 2 s on 4 vCPUs (AMD EPYC).", "r²SCAN+U single point, 9 runs (spin-polarised): from 5 s (120 atoms, 4 k-points) to 13 s (150 atoms, 2 k-points) on one H100 GPU, summing to 68 s.", "r²SCAN+U single point, 32 runs (spin-polarised): from 53 s (90 atoms, 3 k-points) to 11 min (120 atoms, 6 k-points) on 16 vCPUs, summing to 1.8 h.", "r²SCAN+U single point, 11 runs (spin-polarised): from 2.9 min (90 atoms, 4 k-points) to 20 min (150 atoms, 2 k-points) on 4 vCPUs, summing to 83 min.", "PBEsol+U single point, 2 runs (30 atoms, 36 k-points, spin-polarised): 15 to 33 s each on 4 vCPUs (AMD EPYC).", "PBEsol+U single point (30 atoms, 144 k-points, spin-polarised): 25 s on 16 vCPUs (Intel Xeon).", "PBEsol+U search for the lowest filling of the orbitals (30 atoms, 9 k-points, spin-polarised, light settings): 1.8 min on 4 vCPUs (Intel Xeon).", "PBEsol+U relaxation (30 atoms, 36 k-points, spin-polarised, 6 steps): 68 s on 16 vCPUs (AMD EPYC).", "PBEsol+U single point with band energies, 2 runs (30 atoms, 144 k-points, spin-polarised): 24 s (bands at 23 k-points) and 33 s (bands at 48 k-points) on 16 vCPUs (AMD EPYC).", "PBEsol+U DFPT permittivity and Born charges with their ground state (30 atoms, 54 k-points, 80-point k-mesh for the field's response in a reduced basis, spin-polarised): 9.8 min on 16 vCPUs (AMD EPYC).", "phono3py and FourPhonon, phonon Boltzmann transport with three-phonon scattering and randomly sampled four-phonon processes, after a fit of force constants to given forces (30 atoms, 147 three-phonon q-points): 3.5 min on 16 vCPUs (AMD EPYC).", "Together these used 38 vCPU-hours and 68 s of an H100."]}}